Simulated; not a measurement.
{"formula": "RbK2Cu2Cl7", "space_group": "I4/mmm", "property": "magnetic ground state among collinear orders", "method": {"name": "r²SCAN+rVV10", "program": "dft", "known_error": "On oxides and halides that come out as metals without a U in our tests, it told rightly whether a magnet has a net moment or is an antiferromagnet in 25 of 44, and gave moments to 32 of 38 that have no magnetic order. Its competing phases and elements may have used any of our builds. Put on one zero, their energies agreed within 0.13 meV per atom in nine of ten, but about one magnetic run in fifty ended in another state."}, "notes": ["The moments are spins alone, and a site's is that within a sphere whose radius is about 0.4 of its atom's shortest bond.", "A label such as Cl2 counts that element's sites, in the structure's order.", "Without a U, r²SCAN+rVV10 can turn an insulating oxide or halide with moments into a metal.", "r²SCAN+rVV10 can give a metal moments that are too large, or that the real one lacks, and can choose the wrong order."], "caution": "Some of these results are doubtful; see the notes after them.", "values": {"magnetic_order": "antiferromagnetic", "kind_of_order_is_decided_in_this_method": true, "net_moment_μB_per_formula_unit": 0.0, "site_moments_μB": {"Cu": [0.39, -0.39], "Cl2": [0.06, -0.06], "Cl3": [0.06, -0.06]}, "list_of_orders": [{"order": "spins opposed in none of the Cu–Cu pairs at 4.79 Å, all at 4.84 Å and none at 8.28 Å", "energy_meV_per_magnetic_atom": -5.7}, {"order": "the ground state's order (spins opposed in none of the Cu–Cu pairs at 4.79 Å, all at 4.84 Å and all at 8.28 Å)", "energy_meV_per_magnetic_atom": -5.5}, {"order": "spins opposed in half of the Cu–Cu pairs at 4.79 Å, none at 4.84 Å and half at 8.28 Å (0.2 μB on Cu)", "energy_meV_per_magnetic_atom": -4.2}, {"order": "no moments", "energy_meV_per_magnetic_atom": 0}]}, "structure": {"cell": {"a": 4.822, "c": 24.634}, "sites": [["Rb", "2a", 0, 0, 0], ["K", "4e", 0, 0, 0.1808], ["Cu", "4e", 0, 0, 0.4021], ["Cl", "2b", 0, 0, 0.5], ["Cl", "4e", 0, 0, 0.3062], ["Cl", "8g", 0, 0.5, 0.0958]], "relaxed_in": "r²SCAN+rVV10", "starting_structure": "a calculated one from the Alexandria database"}, "ground_state": {"method": "r²SCAN+rVV10", "program": "dft", "energy_above_hull_meV_per_atom": 14}, "notes_on_the_results": {"notes": ["By their coarse meshes of k-points, the list's energies can be several meV off.", "Spins are opposed in 1/5 of the Cu–Cu pairs at 4.82 Å. The spins form alternating (001) layers, 4.8 to 7.5 Å apart. The pairs that Cl bridges at over 140° are Cu–Cl–Cu at 4.82 Å (178 to 180°), 1/5 opposed.", "This is the lowest state found from ten collinear starts. The list's distances and energies, per Cu, are from rougher runs with fewer k-points, on the structure relaxed from parallel spins. With the two compared states relaxed and with the full k-points, this state lies 6.7 meV per Cu below the state without moments. The order that is lowest in the list has no final run to set against this one, so the pattern of the opposed spins is in doubt."]}}